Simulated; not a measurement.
{"material": "Ca(111) on Al₂O₃(100) (β-gallia structure)", "family": "metal films on ceramics with which they would react", "design": {"metal": "Ca(111)", "substrate": "theta-Al2O3(100)"}, "interface": "Ca(111) on Al₂O₃(100) (β-gallia structure)", "metal_structure": "fcc", "model": "A clean film on a clean face, at 0 K. It is strained to a common cell with at least six of its atoms to a layer, and never to a smaller one or a multiple of that, even where the two lattices match, so it usually meets the face at many different sites. The work of adhesion is the work to part them, or twice the metal's surface energy if that is less. The contact angle follows from it by the Young–Dupré equation.", "method": "r²SCAN+rVV10 with PAW at 450 eV, in the DFT code. The learned potential PET-MAD searched for the face's reconstruction and the film's placing, and DFT relaxed the lowest that it found, with the ceramic's lower half held and the film's outer layers rigid. There is no dipole correction. Each material's crystal and surface energy, and an insulator's band edges, were calculated once beforehand, and aren't among this design's timed runs.", "check_against_measurements": {"summary": "This method failed its check. On 45 pairs that would react, changes in the work of adhesion were 1.3 J/m² from those of liquid drops, mostly read at second hand, where 0.45 was allowed and predicting none gives 0.94. Under half of the large changes had the right sign. The drops' works were divided by 0.78, for temperature. A real drop lies on the products of its reaction, while this film lies on the unreacted crystal. The angle was not scored, and the height and any barrier are unchecked.", "properties": {}}, "work_of_adhesion_J_per_m2": 0.45, "work_to_part_J_per_m2": 0.45, "work_to_part_before_sides_relax_J_per_m2": 0.92, "work_to_part_by_PET_MAD_J_per_m2": 0.34, "given_back_as_sides_relax_J_per_m2": {"film": 0.08, "ceramic": 0.39}, "contact_angle_degrees": 101, "metal_surface_energy_J_per_m2": 0.56, "ceramic_surface_energy_mean_of_both_faces_J_per_m2": 1.01, "first_layer_above_highest_ceramic_atom_angstrom": 2.46, "first_layer_to_nearest_ceramic_atom": {"Ca–O": {"least_angstrom": 2.4, "mean_angstrom": 2.66, "film_atoms": 6, "film_atoms_near_the_least": 5, "near_means_within_angstrom": 0.35}, "Ca–Al": {"least_angstrom": 3.14, "mean_angstrom": 3.26, "film_atoms": 6, "film_atoms_near_the_least": 6, "near_means_within_angstrom": 0.35}}, "in_the_top_angstrom_of_a_cell_of_the_bare_face": "2 O and 2 Al", "area_angstrom2": 81.5, "film_principal_strains": [0.036, -0.0163], "angle_as_laid_between_film_shortest_in_plane_bond_and_face_shortest_repeat_degrees": 13.6, "k_mesh": [3, 3, 1], "electron_barrier_with_HSE06_edges_eV": 1.22, "ceramic_HSE06_gap_on_its_mesh_eV": 6.62, "barrier_range_over_the_middle_atoms_eV": 0.33, "barrier_definition": "The bulk's HSE06 conduction edge, lined up on the electrostatic potential at the slab's middle atoms, less the slab's r²SCAN+rVV10 Fermi level. The range is the span of those atoms' line-ups. That span is between single sites of a thin, relaxed slab, and isn't the mean's error. In 173 test designs the innermost atoms alone moved the mean by at most about 0.25 eV.", "bulk_HSE06_and_r2SCAN_edges_seconds_on_16_CPUs": 48, "crystals": ["Al₂O₃ is indexed in C2/m, with a = 11.780 Å, b = 2.905 Å, c = 5.611 Å, β = 104.1°, as DFT relaxed it. It started from the Crystallography Open Database's entry 1200005, which PET-MAD relaxed first."], "structure_relaxed_by_PET_MAD": {"cell_angstrom": [[-5.81, 5.611, 0.0], [-8.714, -5.611, 0.0], [0.0, 0.0, 32.787]], "elements": ["O", "O", "O", "O", "O", "O", "O", "O", "O", "O", "Al", "Al", "Al", "Al", "Al", "Al", "Al", "Al", "Al", "Al", "O", "O", "O", "O", "O", "O", "O", "O", "O", "O", "Al", "Al", "Al", "Al", "Al", "Al", "Al", "Al", "Al", "Al", "O", "O", "O", "O", "O", "O", "O", "O", "O", "O", "O", "O", "O", "O", "O", "O", "O", "O", "O", "O", "Al", "Al", "Al", "Al", "Al", "Al", "Al", "Al", "Al", "Al", "O", "O", "O", "O", "O", "O", "O", "O", "O", "O", "Al", "Al", "Al", "Al", "Al", "Al", "Al", "Al", "Al", "Al", "O", "O", "O", "O", "O", "O", "O", "O", "O", "O", "Ca", "Ca", "Ca", "Ca", "Ca", "Ca", "Ca", "Ca", "Ca", "Ca", "Ca", "Ca", "Ca", "Ca", "Ca", "Ca", "Ca", "Ca", "Ca", "Ca", "Ca", "Ca", "Ca", "Ca"], "positions_angstrom": [[-5.81, -2.925, 5.5], [-8.714, 2.686, 5.5], [-5.81, 2.686, 5.5], [-2.905, 2.686, 5.5], [-8.714, -2.925, 5.5], [-11.619, 0.238, 5.529], [-8.714, 0.238, 5.529], [-5.81, 0.238, 5.529], [-2.905, 0.238, 5.529], [-8.714, -5.373, 5.529], [-10.167, 1.467, 5.748], [-7.262, 1.467, 5.748], [-4.357, 1.467, 5.748], [-10.167, -4.144, 5.748], [-7.262, -4.144, 5.748], [-5.81, -1.35, 6.349], [-2.905, -1.35, 6.349], [-5.81, 4.261, 6.349], [-11.62, -1.35, 6.349], [-8.715, -1.35, 6.349], [-4.357, -1.371, 7.364], [-7.262, 4.24, 7.364], [-13.072, -1.371, 7.364], [-10.167, -1.371, 7.364], [-7.262, -1.371, 7.364], [-10.167, 1.496, 7.562], [-7.262, 1.496, 7.562], [-4.357, 1.496, 7.562], [-10.167, -4.115, 7.562], [-7.262, -4.115, 7.562], [-11.62, 1.459, 8.522], [-8.715, 1.459, 8.522], [-5.81, 1.459, 8.522], [-2.905, 1.459, 8.522], [-8.715, -4.153, 8.522], [-4.357, -1.273, 9.262], [-7.262, 4.338, 9.262], [-13.072, -1.273, 9.262], [-10.167, -1.273, 9.262], [-7.262, -1.273, 9.262], [-5.81, -0.096, 9.298], [-2.905, -0.096, 9.298], [-5.81, 5.516, 9.298], [-11.619, -0.096, 9.298], [-8.714, -0.096, 9.298], [-5.81, -2.629, 9.436], [-8.714, 2.982, 9.436], [-5.81, 2.982, 9.436], [-11.619, -2.629, 9.436], [-8.714, -2.629, 9.436], [-4.371, -1.452, 11.231], [-7.272, 4.132, 11.201], [-4.352, 4.15, 11.192], [-10.146, -1.43, 11.227], [-7.256, -1.419, 11.264], [-10.159, 1.643, 11.37], [-7.276, 1.616, 11.412], [-4.376, 1.632, 11.346], [-10.16, -3.94, 11.309], [-7.244, -3.931, 11.337], [-5.794, -2.772, 11.373], [-8.721, 2.806, 11.368], [-5.822, 2.797, 11.342], [-11.627, -2.791, 11.329], [-8.702, -2.761, 11.346], [-10.121, 0.09, 12.158], [-7.266, 0.077, 12.257], [-4.403, 0.079, 12.137], [-1.459, 0.09, 12.012], [-13.045, 0.094, 12.032], [-11.626, 0.05, 13.073], [-8.733, 0.059, 13.266], [-5.791, 0.045, 13.241], [-2.89, 0.05, 13.034], [-8.712, -5.558, 12.988], [-5.785, -2.692, 13.335], [-8.744, 2.911, 13.319], [-5.811, 2.927, 13.243], [-11.623, -2.693, 13.214], [-8.701, -2.682, 13.258], [-4.354, -2.723, 14.359], [-7.255, 2.91, 14.23], [-4.356, 2.879, 14.199], [-10.17, -2.713, 14.187], [-7.267, -2.732, 14.268], [-11.682, 0.042, 14.871], [-8.727, 0.081, 15.216], [-5.77, 0.087, 15.176], [-2.842, 0.113, 14.816], [-8.717, -5.541, 14.767], [-10.286, 1.315, 15.281], [-7.195, 1.428, 15.228], [-4.22, 1.374, 15.154], [-1.425, 1.337, 15.078], [-7.316, -4.336, 15.091], [-4.216, -1.154, 15.28], [-7.22, 4.49, 15.101], [-13.108, -1.188, 15.131], [-10.335, -1.265, 15.231], [-7.291, -1.247, 15.275], [-14.357, 0.17, 18.077], [-18.466, -0.791, 17.727], [-22.064, -1.579, 17.664], [-17.24, 3.082, 17.288], [-15.541, -3.648, 17.558], [-19.156, -4.45, 17.764], [-12.239, -0.473, 20.923], [-16.232, -1.414, 20.881], [-20.073, -2.341, 20.902], [-15.229, 2.383, 20.88], [-19.095, 1.47, 20.768], [-17.107, -5.124, 20.904], [-10.166, -1.083, 24.084], [-14.039, -2.018, 24.084], [-17.912, -2.953, 24.084], [-13.071, 1.723, 24.084], [-16.944, 0.788, 24.084], [-20.817, -0.147, 24.084], [-14.685, 0.164, 27.287], [-18.558, -0.771, 27.287], [-22.431, -1.706, 27.287], [-17.59, 2.97, 27.287], [-15.653, -3.576, 27.287], [-19.526, -4.512, 27.287]]}, "structure_relaxed_by_DFT": {"cell_angstrom": [[-5.81, 5.611, 0.0], [-8.714, -5.611, 0.0], [0.0, 0.0, 32.787]], "elements": ["O", "O", "O", "O", "O", "O", "O", "O", "O", "O", "Al", "Al", "Al", "Al", "Al", "Al", "Al", "Al", "Al", "Al", "O", "O", "O", "O", "O", "O", "O", "O", "O", "O", "Al", "Al", "Al", "Al", "Al", "Al", "Al", "Al", "Al", "Al", "O", "O", "O", "O", "O", "O", "O", "O", "O", "O", "O", "O", "O", "O", "O", "O", "O", "O", "O", "O", "Al", "Al", "Al", "Al", "Al", "Al", "Al", "Al", "Al", "Al", "O", "O", "O", "O", "O", "O", "O", "O", "O", "O", "Al", "Al", "Al", "Al", "Al", "Al", "Al", "Al", "Al", "Al", "O", "O", "O", "O", "O", "O", "O", "O", "O", "O", "Ca", "Ca", "Ca", "Ca", "Ca", "Ca", "Ca", "Ca", "Ca", "Ca", "Ca", "Ca", "Ca", "Ca", "Ca", "Ca", "Ca", "Ca", "Ca", "Ca", "Ca", "Ca", "Ca", "Ca"], "positions_angstrom": [[-5.81, -2.925, 5.5], [-8.714, 2.686, 5.5], [-5.81, 2.686, 5.5], [-2.905, 2.686, 5.5], [-8.714, -2.925, 5.5], [-11.619, 0.238, 5.529], [-8.714, 0.238, 5.529], [-5.81, 0.238, 5.529], [-2.905, 0.238, 5.529], [-8.714, -5.373, 5.529], [-10.167, 1.467, 5.748], [-7.262, 1.467, 5.748], [-4.357, 1.467, 5.748], [-10.167, -4.144, 5.748], [-7.262, -4.144, 5.748], [-5.81, -1.35, 6.349], [-2.905, -1.35, 6.349], [-5.81, 4.261, 6.349], [-11.62, -1.35, 6.349], [-8.715, -1.35, 6.349], [-4.357, -1.371, 7.364], [-7.262, 4.24, 7.364], [-13.072, -1.371, 7.364], [-10.167, -1.371, 7.364], [-7.262, -1.371, 7.364], [-10.167, 1.496, 7.562], [-7.262, 1.496, 7.562], [-4.357, 1.496, 7.562], [-10.167, -4.115, 7.562], [-7.262, -4.115, 7.562], [-11.62, 1.459, 8.522], [-8.715, 1.459, 8.522], [-5.81, 1.459, 8.522], [-2.905, 1.459, 8.522], [-8.715, -4.153, 8.522], [-4.357, -1.273, 9.262], [-7.262, 4.338, 9.262], [-13.072, -1.273, 9.262], [-10.167, -1.273, 9.262], [-7.262, -1.273, 9.262], [-5.81, -0.096, 9.298], [-2.905, -0.096, 9.298], [-5.81, 5.516, 9.298], [-11.619, -0.096, 9.298], [-8.714, -0.096, 9.298], [-5.81, -2.629, 9.436], [-8.714, 2.982, 9.436], [-5.81, 2.982, 9.436], [-11.619, -2.629, 9.436], [-8.714, -2.629, 9.436], [-4.374, -1.454, 11.201], [-7.272, 4.131, 11.172], [-4.348, 4.156, 11.172], [-10.151, -1.422, 11.207], [-7.262, -1.42, 11.235], [-10.165, 1.624, 11.342], [-7.279, 1.601, 11.372], [-4.377, 1.622, 11.3], [-10.165, -3.948, 11.262], [-7.246, -3.948, 11.304], [-5.799, -2.786, 11.391], [-8.725, 2.792, 11.384], [-5.824, 2.788, 11.354], [-11.628, -2.797, 11.344], [-8.706, -2.772, 11.361], [-10.137, 0.086, 12.19], [-7.278, 0.073, 12.261], [-4.407, 0.078, 12.127], [-1.462, 0.091, 11.999], [-13.038, 0.09, 12.056], [-11.632, 0.051, 13.104], [-8.735, 0.059, 13.266], [-5.795, 0.038, 13.214], [-2.893, 0.043, 13.0], [-8.722, -5.556, 12.962], [-5.794, -2.693, 13.285], [-8.744, 2.902, 13.266], [-5.812, 2.914, 13.204], [-11.625, -2.696, 13.187], [-8.711, -2.678, 13.225], [-4.357, -2.72, 14.316], [-7.258, 2.92, 14.2], [-4.36, 2.882, 14.186], [-10.178, -2.712, 14.181], [-7.272, -2.739, 14.242], [-11.708, 0.043, 14.951], [-8.73, 0.091, 15.228], [-5.748, 0.095, 15.15], [-2.842, 0.111, 14.795], [-8.735, -5.539, 14.752], [-10.293, 1.34, 15.224], [-7.19, 1.439, 15.172], [-4.229, 1.348, 15.061], [-1.431, 1.33, 15.016], [-7.346, -4.326, 15.052], [-4.201, -1.166, 15.221], [-7.234, 4.488, 15.046], [-13.153, -1.187, 15.07], [-10.342, -1.273, 15.209], [-7.267, -1.25, 15.217], [-14.203, 0.21, 18.083], [-18.437, -0.701, 17.746], [-21.983, -1.523, 17.598], [-17.059, 3.228, 17.436], [-15.537, -3.666, 17.503], [-19.114, -4.408, 17.742], [-12.183, -0.468, 20.904], [-16.199, -1.413, 20.831], [-20.054, -2.325, 20.863], [-15.2, 2.399, 20.836], [-19.072, 1.514, 20.746], [-17.082, -5.124, 20.857], [-10.163, -1.092, 24.017], [-14.036, -2.028, 24.017], [-17.91, -2.963, 24.017], [-13.068, 1.713, 24.017], [-16.941, 0.778, 24.017], [-20.814, -0.157, 24.017], [-14.682, 0.154, 27.22], [-18.555, -0.781, 27.22], [-22.428, -1.716, 27.22], [-17.587, 2.96, 27.22], [-15.65, -3.586, 27.22], [-19.523, -4.522, 27.22]]}, "notes_on_the_results": {"warnings": ["By PET-MAD's energies of known phases, these two would react, by 0.43 eV an atom. This is their contact before any new phase has grown."]}, "run_times": ["search of a film's placings with PET-MAD (124 atoms): 89 s on 16 vCPUs (AMD EPYC).", "r²SCAN+rVV10 relaxation of a slab, 5 runs (24 to 124 atoms): 21 to 375 s each on 16 vCPUs (Intel Xeon).", "r²SCAN+rVV10 levels of a slab (124 atoms): 124 s on 16 vCPUs (Intel Xeon)."]}